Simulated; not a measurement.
{"formula": "InSb", "space_group": "F-43m", "property": "point defect", "of": {"defect": "interstitial H"}, "method": {"name": "HSE06 supercell at one k-point, with the atoms relaxed from where r²SCAN+rVV10 left them after a search in PBEsol, and corrected for its size, with r²SCAN+rVV10's changes of energy in a larger supercell of 128 atoms", "program": "VASP 6.6.1, with our DFT code for the band gap and the permittivities, and pydefect 0.10.1 for the correction", "known_error": "Hydrogen's levels were 0.09 eV from measured ones on average in eight semiconductors; those tests had no larger supercell and no relaxation in the hybrid."}, "notes": ["A shallow level's depth isn't the hybrid's own, since the model takes its mass and permittivity from the study in r²SCAN.", "The remaining notes are on the crystal's structure and ground state.", "With spin–orbit coupling a gap in r²SCAN+rVV10 is usually too narrow, so it needn't be nearer the real one than the gap without."], "caution": "Some of these results are doubtful; see the notes after them.", "values": {"host_band_gap_eV": 0.36, "stable_charges": [1, 0], "transition_levels": [{"charges": "+1/0", "above_valence_band_eV": 0.36, "below_conduction_band_eV": 0.0, "kind": "shallow donor"}]}, "structure": {"cell": {"a": 6.521}, "sites": [["In", "4a", 0, 0, 0], ["Sb", "4c", 0.25, 0.25, 0.25]], "relaxed_in": "r²SCAN+rVV10", "starting_structure": "a measured one from the Crystallography Open Database"}, "ground_state": {"method": "r²SCAN+rVV10", "program": "our DFT code", "energy_above_hull_meV_per_atom": 0, "magnetic_order": "none"}, "notes_on_the_results": {"notes": ["Charges from +1 to −1 were calculated, in a supercell of 54 atoms whose images lie 13.8 Å apart. There, at one mean-value k-point, away from Γ, VASP relaxed twelve defect structures with PBEsol, and then, with r²SCAN+rVV10, the best at each charge that the defect held. A relaxation stops, often at its first step in the second functional, once it is predicted to gain under 4 meV more in the first or 8 meV in the second, and that gain is counted. One that runs out of steps may have up to 50 meV left. The size correction (after Kumagai and Oba) uses a static permittivity of 16.0, from our DFT code's perturbation theory with r²SCAN. That functional gives this crystal a direct gap of only 0.12 eV, so the permittivity is a rough one, from a coarse k-mesh that avoids the points of high symmetry.", "VASP then relaxed the perfect cell and four of the defect's structures in HSE06, on the same lattice but without dispersion forces. The perfect cell's atoms hardly moved. The valence-band top is the perfect cell's highest level, moved by r²SCAN's step from its k-point to the true top, and the gap of 0.4 eV is HSE06's by our DFT code. Spin–orbit coupling is left out, and may narrow that gap by up to a few tenths of an eV.", "With r²SCAN+rVV10, VASP also relaxed the states that are stable or nearly so in a larger supercell, of 128 atoms whose images lie 18.4 Å apart, and corrected them likewise. That changed their energies by +0.04 eV at +1. HSE06 wasn't run in that cell, and its energies at those charges are given the same changes.", "As the Fermi level rises through the gap, the defect's charge goes from +1 to 0. (+1/0) is shallow: no deeper state of its electron was found, and a hydrogen-like model with a calculated band mass of 0.045 free-electron masses binds it by under 0.01 eV. No negative state was found to be stable in the gap (though the crossing (+1/−1) lies only 0.38 eV inside the conduction band).", "Counting from the valence-band top, the study from r²SCAN+rVV10's energies, in the same gap, has (+1/0) shallow, under 0.01 eV from the conduction-band bottom by a hydrogen-like model.", "At a charge of +1, it has 1 Sb at 1.73 Å and 1 In at 2.07 Å.", "At a charge of −1 it can rearrange, but the best such structure that was found misses being stable by 0.76 eV where it comes nearest: it has 1 In at 1.82 Å, and one In atom has moved 0.9 Å towards it.", "The defect's own relaxation in HSE06 gained 0.02 eV at +1, 0.01 eV at 0 and 0.01 eV at −1.", "From H₂ gas at 1000 K and 1 bar, whatever else that would form, H⁺ costs 1.33 eV with the Fermi level at the valence-band top.", "With so narrow a gap in r²SCAN the bands are far from parabolic, so the band mass is rough, and so is a shallow level's depth. Only the nearest neighbours are listed, so longer bonds may be left out.", "The remaining notes are on the crystal's structure and ground state.", "In r²SCAN+rVV10, a gap as narrow as this crystal's is often half the real one, or less."]}, "run_times": {"this_property": ["Our DFT code, r²SCAN single point, 2 runs (2 atoms): 3 s (8×8×8 k-mesh) and 7 s (5×5×5 k-mesh) on 4 vCPUs (Intel Xeon).", "Our DFT code, r²SCAN single point with band energies, 4 runs (2 atoms, 7×7×7 k-mesh): from 4 s (bands at 4 k-points) to 12 s (bands at 2 k-points) on 4 vCPUs (Intel Xeon), summing to 30 s.", "Our DFT code, HSE06 single point (2 atoms, 6×6×6 k-mesh): 5 s on 16 vCPUs (Intel Xeon).", "Our DFT code, HSE06 single point with band energies, 3 runs (2 atoms, 6×6×6 k-mesh, bands at 2 k-points): 9 to 46 s each on 16 vCPUs (Intel Xeon), summing to 65 s.", "Our DFT code, r²SCAN DFPT permittivity and Born charges with their ground state (2 atoms, 5×5×5 k-mesh): 37 s on 4 vCPUs (Intel Xeon).", "Our DFT code, r²SCAN DFPT Γ-point phonons with their ground state (2 atoms, 5×5×5 k-mesh): 40 s on 4 vCPUs (Intel Xeon).", "pydefect, finite-size charge corrections, 17 runs: 2 to 3 s each on 4 vCPUs (AMD EPYC), summing to 37 s.", "Its runs, timed or not, include those on the perfect crystal, and the semilocal search for the defect's structures."]}}